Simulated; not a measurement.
{"formula": "Sr8Ca2La", "space_group": "C2/m", "property": "magnetic ground state among collinear orders", "method": {"name": "r²SCAN", "program": "dft", "known_error": "On metals with no moment on V to Ni or in an f shell in our tests, it told rightly whether a magnet has a net moment or is an antiferromagnet in 4 of 7, gave moments to 7 of 18 that have no magnetic order, and made weak magnets' moments several times too large. Its competing phases and elements may have used any of our builds. Put on one zero, their energies agreed within 0.13 meV per atom in nine of ten, but about one magnetic run in fifty ended in another state."}, "notes": ["The moments are spins alone, and a site's is that within a sphere whose radius is about 0.4 of its atom's shortest bond.", "A label such as Sr1 counts that element's sites, in the structure's order.", "r²SCAN can give a metal moments that are too large, or that the real one lacks, and can choose the wrong order."], "caution": "Some of these results are doubtful; see the notes after them.", "values": {"magnetic_order": "antiferromagnetic", "kind_of_order_is_decided_in_this_method": true, "net_moment_μB_per_formula_unit": 0.0, "site_moments_μB": {"Sr1": [0.08, -0.08], "Sr2": [0.06, -0.06], "La": [1.05, -1.05]}}, "structure": {"cell": {"a": 21.525, "b": 5.885, "c": 9.449, "beta": 105.33}, "sites": [["Sr", "4i", 0.0932, 0, 0.4488], ["Sr", "4i", 0.1793, 0, 0.9095], ["Sr", "4i", 0.3642, 0, 0.8161], ["Sr", "4i", 0.4547, 0, 0.2639], ["Ca", "4i", 0.2719, 0, 0.3677], ["La", "2a", 0, 0, 0]], "relaxed_in": "r²SCAN", "starting_structure": "a calculated one from the Alexandria database"}, "ground_state": {"method": "r²SCAN", "program": "dft", "energy_above_hull_meV_per_atom": 55}, "notes_on_the_results": {"notes": ["By their coarse meshes of k-points, the list's energies can be several meV off.", "Spins are opposed in all of the La–La pairs at 5.89 Å. The spins form alternating (1 1 −1) layers, 5.0 Å apart.", "This is the lowest state found from seven collinear starts. The list's distances and energies, per La, are from rougher runs with fewer k-points, on the structure relaxed from parallel spins. With the two compared states relaxed and with the full k-points, this state lies 54 meV per La below the state whose large La spins are parallel. The list leaves out further states, from +10.5 up.", "In its magnetic order, a distortion strains the crystal by up to 0.4% and shifts atoms by up to 0.01 Å, which is averaged out in the structure that is given."]}}